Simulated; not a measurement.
{"formula": "YCoIn2", "space_group": "Cmcm", "property": "magnetic moments under pressure", "method": {"name": "r²SCAN, from cells of slightly less and more volume with the shape and atoms relaxed, at 0 K", "program": "dft", "known_error": "In our tests of r²SCAN on three strongly magnetic metals, the net moment's fall with pressure was within 12% of the measured one in two of them, but three times too small in YFe₂, and in 29 crystals whose d ln m/d ln V was 1 or more, another meta-GGA found no magnetic order in half, and typically differed by a factor of two in the rest."}, "notes": ["The remaining notes are on the crystal's structure and ground state.", "r²SCAN puts the magnetic metals Cr, Fe and Co too low in energy beside many of their compounds, so one that has been made can seem unstable, most of all where that element is among its competing phases.", "r²SCAN can give a metal moments that are too large, or that the real one lacks, and can choose the wrong order."], "values": {"log_moment_slope_with_log_volume": 1.37, "hydrostatic_bulk_modulus_GPa": 74.9}, "structure": {"cell": {"a": 4.195, "b": 10.739, "c": 7.507}, "sites": [["Y", "4c", 0, 0.0687, 0.25], ["Co", "4c", 0, 0.7834, 0.25], ["In", "8f", 0, 0.3571, 0.0507]], "relaxed_in": "r²SCAN", "starting_structure": "a calculated one from the Alexandria database"}, "ground_state": {"method": "r²SCAN", "program": "dft", "energy_above_hull_meV_per_atom": 110, "magnetic_order": "antiferromagnetic"}, "notes_on_the_results": {"notes": ["With 2% less and more volume (steps of 0.02 in ln V), and the shape and atoms relaxed, in the same magnetic order, the pressure changes by +1.58 and −1.42 GPa, which is a bulk modulus of 74.9 GPa. Each 1% of volume changes a by 0.24%, b by 0.46% and c by 0.30%.", "The integral of the spin density's size, which is 0.47 μB per atom, changes by −2.75% when squeezed and by +2.71% when stretched, so d ln m/d ln V is 1.37."]}, "run_times": {"this_property": ["r²SCAN relaxation in a fixed cell, 8 runs (16 atoms, 270 k-points, spin-polarised): from 28 s (2 steps) to 66 s (4 steps) on 16 vCPUs, summing to 5.5 min."]}}